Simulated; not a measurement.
{"material": "Fm-3m Pd(100) on Cmcm TiSi₂(010)", "family": "joints between two conductors", "design": {"substrate": "TiSi2 Cmcm", "film": "Pd", "fit": 1}, "method": "One abrupt interface between two stoichiometric slabs in vacuum, at 0 K, with the film strained to the substrate. Indices are on the axes of each space group's standard setting. Each crystal was relaxed beforehand in r²SCAN+rVV10 in VASP. The learned potential PET-MAD ranked its faces and endings, and with D3 chose the arrangement, and but for magnetic metals and some other magnets set the film's thinning and inner displacements and each slab's far face, which DFT holds as they are. r²SCAN+rVV10 in our DFT code (PAW, 480 eV, dipole correction) relaxed up to 6 Å on each side of the interface, and the same atoms of each slab alone, for up to three pairs of endings. The values are those of the pair with the highest work of separation less the cost of its two cuts, which is the potential's less what the bare slabs gain in DFT.", "check_against_measurements": {"summary": "The works were compared with published values for 30 pairs. The 6 pairs of solid elements, whose values rest on estimated surface energies, were 0.27 J/m² off (root mean square), but the 24 of a metal on a carbide, nitride or boride, mostly measured as liquid drops and then raised by 28% (the median by which the solid metals' calculated surface energies exceed their liquids' measured surface tensions), were 1.3 J/m² too high on average, and their differences hardly beat predicting none (1.15 against 1.26 J/m²). The work functions of 41 faces, nearly all of elements, were 0.31 eV off, and 0.11 eV too low on average. Works between other compounds, and the distance, are unchecked. About a fifth of the library was added after this comparison: most of its magnets, ordered alloys and semimetals, every crystal of over 24 atoms, and those with Pr, Nd or a noble gas.", "properties": {"work of separation": {"bar": "missed, with an error in a change of 1.18 J/m², against a bar of 0.45 and 1.44 for predicting no change", "least_change_taken_as_resolved": "1.45 J/m²"}, "contact potential": {"bar": "missed, with an error in a change of 0.41 eV, against a bar of 0.30 and 0.82 for predicting no change", "least_change_taken_as_resolved": "0.45 eV"}}}, "warnings": ["Nothing tests how far the two crystals would react in time, or whether this interface could be grown. Other faces, endings or oxygen contents can give very different values."], "substrate": {"formula": "TiSi2", "space_group": "Cmcm", "lattice_lengths_A": [3.522, 13.501, 3.563], "face": "(010)", "cells_in_the_ending": 1, "outer_planes_before_relaxing": "Si₂, Ti at 2.0 Å, Si at 2.6 Å", "on_the_relaxed_bare_face": "each element's outermost atom lies at a depth of 0.0 Å for Si and 2.1 Å for Ti", "bare_work_function_eV": 5.3}, "film": {"formula": "Pd", "space_group": "Fm-3m", "lattice_lengths_A": [3.897, 3.897, 3.897], "face": "(100)", "cells_in_the_ending": 1, "outer_planes_before_relaxing": "Pd, Pd at 1.9 Å", "note": "The lattice lengths are the unstrained crystal's, and the bare levels the strained film's.", "bare_work_function_eV": 5.16}, "fit": "8 cells of Pd(100) on 5 of TiSi₂(010), with [010] along [201], in 62.8 Å² and 108 atoms; the film is strained by +2.2% and +1.1% in the plane and −2.5% along its normal", "values": {"work_of_separation_J_per_m2": 4.72, "shortest_distance_across_A": 2.33, "contact_potential_eV": -0.14}, "standard_errors": {"work_of_separation_J_per_m2": 0.14, "contact_potential_eV": 0.81, "shortest_distance_across_A": 0.04}, "definitions": {"work_of_separation_J_per_m2": "The energy to part the interface into two relaxed slabs, with the film still strained.", "shortest_distance_across_A": "The shortest distance between an atom of the substrate and one of the film.", "contact_potential_eV": "The film's work function less the substrate's, on the bare faces that join.", "standard_errors": "Rough allowances for tied endings, a field in a slab, charge in r²SCAN's bands or a semimetal's gap on the k-mesh. They aren't statistical, and leave out the method's own error."}, "search": ["the learned potential PET-MAD, with D3's dispersion, relaxed 30 placings of 3 pairs of endings, and has a work of separation of 4.75 J/m² for this one", "TiSi₂ ends, before relaxing and in one cell of its face, in Si₂, Ti at 2.0 Å, Si at 2.6 Å"], "other_endings": ["in the same DFT with TiSi₂ ending in Si, Ti at 0.6 Å, Si₂ at 2.6 Å, which ranks 0.05 J/m² behind: contact potential +0.90 eV and work of separation 4.55 J/m², with a bare work function of 4.26 eV for TiSi₂ and Pd–Si nearest across (its joined cell's furthest atom, of Pd, moved 0.84 Å)", "in the same DFT with TiSi₂ ending in Ti, Si at 0.6 Å, Si at 2.2 Å, Ti at 2.8 Å, which ranks 0.30 J/m² behind: contact potential +1.48 eV and work of separation 4.45 J/m², with a bare work function of 3.68 eV for TiSi₂ and Pd–Si nearest across (its joined cell's furthest atom, of Si, moved 1.37 Å; less sure, for a rearranged joined cell)", "another pair of endings ties with the first, in this ranking or in the potential's alone, so its values could have come first"], "bonding": "shortest distance across 2.33 Å (Pd–Si, the film's atom first); contacts within 1.17 times their covalent radii and 0.7 Å of both atoms' shortest: Pd–Si 44.6 per nm² at 2.33–2.73 Å", "structure": {"cell_A": [[-7.045, 3.563, 0.0], [-3.522, -7.127, 0.0], [0.0, 0.0, 35.84]], "symbols": "Ti Si Si Ti Si Si Ti Si Si Ti Si Si Ti Si Si Ti Si Si Ti Si Si Ti Si Si Ti Si Si Ti Si Si Ti Si Si Ti Si Si Ti Si Si Ti Si Si Ti Si Si Ti Si Si Ti Si Si Ti Si Si Ti Si Si Ti Si Si Pd Pd Pd Pd Pd Pd Pd Pd Pd Pd Pd Pd Pd Pd Pd Pd Pd Pd Pd Pd Pd Pd Pd Pd Pd Pd Pd Pd Pd Pd Pd Pd Pd Pd Pd Pd Pd Pd Pd Pd Pd Pd Pd Pd Pd Pd Pd Pd", "substrate_atoms": 60, "positions_from_the_learned_potential_A": [[-7.05, -2.67, 6.58], [-5.29, -0.89, 6.77], [-5.28, -2.67, 8.49], [-7.04, -0.89, 9.16], [-7.04, -2.67, 11.12], [-5.28, -0.89, 11.12], [-5.28, -2.67, 13.1], [-7.05, -0.89, 13.68], [-3.52, -2.67, 15.25], [-5.29, -0.89, 15.89], [-5.27, -2.6, 17.86], [-7.12, -0.87, 17.87], [-7.05, 0.89, 6.58], [-5.29, 2.67, 6.77], [-5.28, 0.89, 8.49], [-7.04, 2.67, 9.16], [-7.04, 0.89, 11.12], [-5.28, 2.67, 11.12], [-5.28, 0.89, 13.1], [-7.03, 2.67, 13.67], [-3.52, 0.89, 15.25], [-8.79, -4.46, 15.9], [-5.28, 0.89, 18.05], [-7.07, 2.72, 17.71], [-3.53, -2.67, 6.58], [-1.76, -0.89, 6.77], [-1.76, -2.67, 8.49], [-3.52, -0.89, 9.16], [-3.52, -2.67, 11.12], [-1.76, -0.89, 11.12], [-1.76, -2.67, 13.1], [-3.53, -0.89, 13.68], [-7.04, 0.89, 15.25], [-1.76, -0.89, 15.78], [-1.72, -2.64, 17.69], [-3.49, -0.94, 17.71], [-3.53, 0.89, 6.58], [-5.29, -4.45, 6.77], [-1.76, 0.89, 8.49], [-7.04, -4.46, 9.16], [-3.52, 0.89, 11.12], [-5.28, -4.45, 11.12], [-1.76, 0.89, 13.1], [-7.04, -4.45, 13.68], [-3.52, -6.24, 15.25], [-5.27, -4.44, 15.9], [-1.8, 0.86, 17.69], [-6.97, -4.48, 17.87], [-3.53, -6.24, 6.58], [-8.81, -0.89, 6.77], [-8.81, -2.67, 8.49], [-3.52, -4.46, 9.16], [-3.52, -6.24, 11.12], [-8.81, -0.89, 11.12], [-8.81, -2.67, 13.1], [-3.52, -4.45, 13.68], [-7.04, -2.67, 15.26], [-8.8, -0.9, 15.9], [-8.82, -2.75, 17.86], [-3.52, -4.46, 18.09], [-1.76, -0.9, 29.26], [-2.64, -2.68, 27.39], [-1.76, -0.9, 25.51], [-2.63, -2.67, 23.63], [-1.76, -0.9, 21.51], [-3.13, -2.5, 19.52], [-5.28, 0.88, 29.26], [-6.16, -0.9, 27.39], [-5.28, 0.88, 25.51], [-6.15, -0.89, 23.63], [-5.28, 0.89, 21.66], [-5.81, -1.09, 19.78], [-9.68, -3.57, 29.26], [-7.04, 1.77, 27.39], [-9.68, -3.57, 25.51], [-7.05, 1.79, 23.62], [-9.74, -3.55, 21.81], [-7.21, 1.27, 19.52], [-3.52, -4.46, 29.26], [-4.4, -6.24, 27.39], [-3.52, -4.46, 25.51], [-4.41, -6.25, 23.63], [-3.52, -4.46, 21.66], [-3.92, -6.41, 19.53], [-6.16, -5.35, 29.26], [-3.52, -0.01, 27.39], [-6.16, -5.35, 25.51], [-3.51, -0.02, 23.62], [-6.17, -5.41, 21.8], [-3.36, 0.51, 19.51], [-7.04, -2.68, 29.26], [-7.92, -4.46, 27.39], [-7.04, -2.68, 25.51], [-7.93, -4.47, 23.63], [-7.04, -2.68, 21.73], [-8.29, -4.25, 19.78], [-7.92, -0.01, 29.26], [-8.8, -1.79, 27.39], [-7.92, -0.01, 25.51], [-8.81, -1.77, 23.63], [-7.91, 0.05, 21.8], [-8.61, -1.43, 19.77], [-4.4, -1.79, 29.26], [-5.28, -3.57, 27.39], [-4.4, -1.79, 25.51], [-5.28, -3.59, 23.63], [-4.35, -1.81, 21.82], [-5.47, -3.92, 19.77]], "relaxed_positions_A": [[-7.05, -2.67, 6.58], [-5.29, -0.89, 6.77], [-5.28, -2.67, 8.49], [-7.04, -0.89, 9.16], [-7.04, -2.67, 11.12], [-5.28, -0.89, 11.12], [-5.28, -2.67, 13.1], [-7.04, -0.89, 13.66], [-3.52, -2.68, 15.24], [-5.3, -0.89, 15.89], [-5.27, -2.61, 17.89], [-7.11, -0.88, 17.89], [-7.05, 0.89, 6.58], [-5.29, 2.67, 6.77], [-5.28, 0.89, 8.49], [-7.04, 2.67, 9.16], [-7.04, 0.89, 11.12], [-5.28, 2.67, 11.12], [-5.28, 0.89, 13.1], [-7.04, 2.67, 13.65], [-3.53, 0.89, 15.25], [-8.79, -4.45, 15.89], [-5.28, 0.89, 18.04], [-7.07, 2.73, 17.71], [-3.53, -2.67, 6.58], [-1.76, -0.89, 6.77], [-1.76, -2.67, 8.49], [-3.52, -0.89, 9.16], [-3.52, -2.67, 11.12], [-1.76, -0.89, 11.12], [-1.76, -2.67, 13.1], [-3.53, -0.89, 13.65], [-7.04, 0.89, 15.25], [-1.76, -0.89, 15.77], [-1.7, -2.65, 17.69], [-3.49, -0.95, 17.71], [-3.53, 0.89, 6.58], [-5.29, -4.45, 6.77], [-1.76, 0.89, 8.49], [-7.04, -4.46, 9.16], [-3.52, 0.89, 11.12], [-5.28, -4.45, 11.12], [-1.76, 0.89, 13.1], [-7.04, -4.45, 13.66], [-3.52, -6.23, 15.24], [-5.28, -4.44, 15.9], [-1.82, 0.86, 17.69], [-6.98, -4.47, 17.89], [-3.53, -6.24, 6.58], [-8.81, -0.89, 6.77], [-8.81, -2.67, 8.49], [-3.52, -4.46, 9.16], [-3.52, -6.24, 11.12], [-8.81, -0.89, 11.12], [-8.81, -2.67, 13.1], [-3.52, -4.45, 13.65], [-7.04, -2.67, 15.26], [-8.8, -0.91, 15.89], [-8.81, -2.74, 17.88], [-3.52, -4.46, 18.06], [-1.76, -0.89, 29.29], [-2.64, -2.68, 27.43], [-1.76, -0.89, 25.55], [-2.61, -2.67, 23.68], [-1.76, -0.89, 21.53], [-3.11, -2.53, 19.54], [-5.28, 0.89, 29.29], [-6.16, -0.89, 27.43], [-5.28, 0.89, 25.55], [-6.16, -0.88, 23.66], [-5.28, 0.89, 21.72], [-5.82, -1.08, 19.83], [-9.69, -3.57, 29.29], [-7.04, 1.78, 27.43], [-9.69, -3.57, 25.55], [-7.05, 1.81, 23.67], [-9.76, -3.54, 21.84], [-7.18, 1.29, 19.54], [-3.52, -4.46, 29.29], [-4.4, -6.24, 27.43], [-3.52, -4.46, 25.55], [-4.43, -6.25, 23.68], [-3.52, -4.46, 21.71], [-3.94, -6.38, 19.54], [-6.16, -5.35, 29.29], [-3.52, -0.0, 27.43], [-6.16, -5.35, 25.55], [-3.51, -0.03, 23.67], [-6.17, -5.42, 21.83], [-3.38, 0.48, 19.54], [-7.04, -2.68, 29.29], [-7.92, -4.46, 27.43], [-7.04, -2.68, 25.55], [-7.93, -4.47, 23.66], [-7.04, -2.68, 21.77], [-8.27, -4.27, 19.83], [-7.93, -0.0, 29.29], [-8.8, -1.78, 27.43], [-7.92, -0.0, 25.55], [-8.81, -1.78, 23.66], [-7.91, 0.07, 21.83], [-8.62, -1.45, 19.82], [-4.4, -1.78, 29.29], [-5.28, -3.57, 27.43], [-4.4, -1.78, 25.55], [-5.28, -3.57, 23.66], [-4.33, -1.81, 21.84], [-5.47, -3.9, 19.82]], "largest_force_eV_per_A": 0.013}, "run_times": ["structure search with the learned potential PET-MAD and D3 (108 atoms): 202 s on 16 vCPUs (AMD EPYC).", "r²SCAN+rVV10 relaxation of a slab in our DFT code, 7 runs (48 to 108 atoms): 40 to 290 s each on 16 vCPUs (Intel Xeon).", "r²SCAN+rVV10 single point of a slab in our DFT code, 7 runs (48 to 108 atoms): 35 to 333 s each on 16 vCPUs (AMD EPYC, Intel Xeon)."]}